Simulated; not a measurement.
{"title": "First ligand exchange, on hydroxylated α-Al₂O₃(0001), with 15.3 bridging OH per nm²: SiH₃(NEt₂) binds at O–H and loses NEt₂ as HNEt₂", "sort": "first ligand exchange", "process": "Steps of this sort occur in a precursor's half-cycle of atomic layer deposition. These molecules and this surface are one of many combinations that were calculated for comparison, and need not be a working process.", "equation": "O–H* + SiH₃(NEt₂) → O–SiH₃* + HNEt₂", "notation": "A star marks what is bound to the surface. NEt₂ is diethylamido.", "surface": "hydroxylated α-Al₂O₃(0001), with 15.3 bridging OH per nm²", "molecules": ["SiH₃(NEt₂), (diethylamino)silane", "HNEt₂, diethylamine"], "series": [{"series": "on several surfaces: SiH₃(NEt₂) binds at X–H and loses NEt₂ as HNEt₂", "what_changes": "the surface", "here": "hydroxylated α-Al₂O₃(0001), with 15.3 bridging OH per nm²"}, {"series": "on hydroxylated α-Al₂O₃(0001), with 15.3 bridging OH per nm²: SiH₃L binds at O–H and loses L as HL", "what_changes": "the ligand L", "here": "NEt₂"}, {"series": "on hydroxylated α-Al₂O₃(0001), with 15.3 bridging OH per nm²: a precursor of Si binds at O–H and loses NEt₂ as HNEt₂", "what_changes": "the rest of the precursor", "here": "SiH₃(NEt₂)"}], "method": {"slab": "The slab was cut from the bulk crystal, with 4 Al–O₃–Al layers, of which the lowest is held. Each outer Al was replaced by three H. Its back is bare and relaxed. The cell has r²SCAN+rVV10's own lattice constants. For this record DFT relaxed all but the 35 held atoms of the slab's 154 (Al₄₉H₂₁O₈₄), in a periodic cell of 12.58 by 12.58 Å at 120° (1.37 nm²) that is 25 Å high. Any DFT that went into making the slab beforehand, as for its lattice constants, was done in our DFT code, another plane-wave PAW code.", "dft": "Plane-wave PAW DFT in VASP 6.6.1, with a cutoff of 500 eV, the Γ point alone, Gaussian smearing of 0.01 eV and a dipole correction. Each gas is one molecule in a box, at the same cutoff. The PAW datasets are VASP's Al, C_GW_new, H_GW, N_GW_new, O_GW_new and Si, whose projectors are applied in real space on slabs. Structures were converged on r²SCAN+rVV10's own forces, to 0.03 eV/Å unless a doubt says otherwise, by our optimiser, in which a learned potential only chooses the next point. Each energy is then a single point from a fresh start, with its total moment held at a whole number. Where a closed shell on a slab had orbitals that polarise easily, or a narrow gap, a start with opposed moments was tried too, and a triplet if that won, if the gap was narrow or, in r²SCAN+rVV10, if one atom had filled and empty levels close together. A molecule with a small gap was tried at other total moments. Other methods began from r²SCAN+rVV10's moments, and on a slab kept an open shell's total. The lowest state is given, and that search can miss a lower one. The values in HSE06-D3(BJ), rev-vdW-DF2 and RPBE are such single points on r²SCAN+rVV10's structures, and not those methods' own minima or saddles. RPBE has no dispersion term, so can put a state that dispersion binds, as it does a large adsorbed molecule, far too high. Short launches in RPBE start each run, seed its spins, and print the charges of r²SCAN+rVV10's orbitals, which they then hold still. Their energies and forces, of which VASP can warn, aren't used.", "search": "Paths were searched with the potential PET-MAD (PET-MAD-S 1.6, learned from r²SCAN without spin), with D3(BJ) added. From 9 choices of reacting atoms it relaxed 335 poses with the bonds half made, tried to climb from 48 of them to saddles, and drove the bonds from 30 other starts, and found 37 paths, repeats included. The choices were of these sorts: at an OH bonded to two Al, with that group's own hydrogen; at an OH bonded to two Al, with the proton of a neighbour, an OH bonded to two Al. A second learned potential made 176 further searches for saddles and relaxed 200 poses of the adsorbed gas. The path that is given began as the second potential's proposal. 9 of the lowest paths were then tried in DFT. The record gives one that runs downhill from the gas if there is one, and otherwise the lowest, preferring those without side reactions. Each saddle has a negative curvature in DFT, and was followed down on both sides. A lower path, or another reaction altogether, may exist. Any barrier between the gas and the path's start wasn't searched for in DFT.", "zero_point_terms": "They are harmonic, from the vibrations of 19 atoms at and around the reacting bonds, with all the others held. Each is for r²SCAN+rVV10's own states, and needn't suit a method whose value is between others. None is given for a value whose free molecule isn't wholly among those atoms. DFT's are from central differences of 0.03 Å, which soften the turning of an X–H, so that a free H₂'s or HF's reads up to about 200i cm⁻¹. "}, "known_errors": ["This sort of step missed our check against measurements. Against 4 measured apparent activation energies, of silanes with silica's OH and of water with Al–CH₃, with zero-point terms added, r²SCAN+rVV10 was off by 0.27 eV on average (31% of their mean size), and too low in 2. On the same structures the error was 0.26 eV (30%) in HSE06-D3(BJ), 0.28 eV (33%) in rev-vdW-DF2, 0.48 eV (56%) in RPBE. Of 5 differences over 0.3 eV between those cases, r²SCAN+rVV10 had the right sign in 3, and was off by 0.45 eV (55%) on average. One reference was measured in supercritical CO₂, and one is our slope through two measured rates. No barrier of a metal precursor, or on a nitride, was checked. As a rough test of energies, one molecule's ligand exchanges in r²SCAN+rVV10 released this share of a whole cycle's measured heat, which includes the film's condensation: 72% for Al₂O₃. These checks, and any counts of repeated searches, are from calculations in our DFT code, another code. On our DFT code's structures for 81 cases, VASP's barriers and energies differed from that code's by a mean 0.016 eV in r²SCAN+rVV10 (1.4% of their mean size), by 0.009 eV or less in HSE06-D3(BJ) and RPBE (under 1%), and by 0.031 eV in rev-vdW-DF2 (3%). In the 38 quickest of 64 cases that were repeated whole, r²SCAN+rVV10's values differed by a median 0.013 eV (1%). But three of those searches ended with another path or site, and had values up to fourfold, or 1.5 eV, apart.", "In 97 random steps of this kind, searched with one potential, a second search with twice the tries found a path more than 0.1 eV lower, or one with no barrier, in 16, where barriers averaged 0.9 eV. Three slower ones hadn't ended, and neither search can find a mechanism that wasn't among its routes.", "In our DFT code, a finer k-mesh moved barriers and reaction energies by under 0.01 eV on average (under 1%), and by 0.17 eV at most.", "Energies are electronic ones, extrapolated to no smearing, with no zero-point, thermal or entropy terms and no spin–orbit coupling. They hold for this slab and coverage, and the slab's size wasn't varied for this case."], "doubts": ["Some of these results are doubtful; see the notes after them."], "reacting_bonds": {"site_and_mechanism": "at an OH bonded to two Al, with the proton of a neighbour, an OH bonded to two Al", "bonds_to_form": ["H144–N161", "Si155–O128"], "bonds_to_break": ["O124–H144"], "pairs_that_the_search_drew_together": ["H151–O124"], "bonds_free_to_break_or_stay": ["Si155–N161", "O128–H151"]}, "outcome": "One saddle was found on the path.", "values": [{"quantity": "barrier", "definition": "The energy of the saddle less that of the adsorbed complex. The path itself starts 0.54 eV above the latter, and no barrier between those two was calculated.", "eV": {"r²SCAN+rVV10": 0.94, "HSE06-D3(BJ)": 0.9, "rev-vdW-DF2": 0.87, "RPBE": 1.22}, "agreement": "The slab's 3 methods with dispersion span 0.07 eV, or 7% of r²SCAN+rVV10's value.", "zero_point_term_to_add_eV": {"r²SCAN+rVV10": -0.08}}, {"quantity": "saddle's energy from the gas", "definition": "The energy of the saddle less that of the reactants apart. It's negative where the saddle lies below the gas's level.", "eV": {"r²SCAN+rVV10": 0.22, "HSE06-D3(BJ)": 0.11, "rev-vdW-DF2": 0.21, "RPBE": 1.54}, "agreement": "The slab's 3 methods with dispersion agree on the sign, and span 0.11 eV, or 50% of r²SCAN+rVV10's value. RPBE, without dispersion, has the same sign as r²SCAN+rVV10."}, {"quantity": "reverse barrier", "definition": "The energy of the saddle less that of the path's end.", "eV": {"r²SCAN+rVV10": 1.34, "HSE06-D3(BJ)": 1.33, "rev-vdW-DF2": 1.22, "RPBE": 1.48}, "agreement": "The slab's 3 methods with dispersion span 0.12 eV, or 9% of r²SCAN+rVV10's value.", "zero_point_term_to_add_eV": {"r²SCAN+rVV10": -0.13}}, {"quantity": "largest rise", "definition": "Each method's own largest rise from one state to a later one, between the reactants and the products, among the states that it calculated. In r²SCAN+rVV10 it's from the adsorbed complex to the saddle.", "eV": {"r²SCAN+rVV10": 0.94, "HSE06-D3(BJ)": 0.9, "rev-vdW-DF2": 0.87, "RPBE": 1.54}, "agreement": "The slab's 3 methods with dispersion span 0.07 eV, or 7% of r²SCAN+rVV10's value.", "zero_point_term_to_add_eV": {"r²SCAN+rVV10": -0.08}}, {"quantity": "adsorption energy", "definition": "The energy of the adsorbed complex less that of the reactants apart. It's negative where the gas binds, before it reacts. Only places near the reacting sites were searched.", "eV": {"r²SCAN+rVV10": -0.72, "HSE06-D3(BJ)": -0.79, "rev-vdW-DF2": -0.66, "RPBE": 0.31}, "agreement": "The slab's 3 methods with dispersion agree on the sign, and span 0.13 eV, or 18% of r²SCAN+rVV10's value. RPBE, without dispersion, has the opposite sign to r²SCAN+rVV10."}, {"quantity": "reaction energy", "definition": "The energy of the products apart less that of the reactants apart. It's negative where the step releases energy. The surface after was relaxed from this path's end, and may not be in its lowest form.", "eV": {"r²SCAN+rVV10": -0.57, "HSE06-D3(BJ)": -0.63, "rev-vdW-DF2": -0.5, "RPBE": -0.22}, "agreement": "The slab's 3 methods with dispersion agree on the sign, and span 0.13 eV, or 23% of r²SCAN+rVV10's value. RPBE, without dispersion, has the same sign as r²SCAN+rVV10."}, {"quantity": "reaction energy to the lowest product found", "definition": "The same equation's energy, to the lowest product of a separate search over sites and conformers, which a learned potential proposed and DFT relaxed. No path to that product was calculated. This case's series take this value. Its route or site, before it relaxed: at an OH bonded to two Al, with the proton of a neighbour, an OH bonded to two Al. In it O114 is bonded to Si155, Al110 and Al100; O124 is bonded to H135, Al110 and Al103; H135 is bonded to O124; Si155 is bonded to H156, H158, H157 and O114.", "eV": {"r²SCAN+rVV10": -0.81, "HSE06-D3(BJ)": -0.87, "rev-vdW-DF2": -0.75, "RPBE": -0.46}, "agreement": "The slab's 3 methods with dispersion agree on the sign, and span 0.12 eV, or 15% of r²SCAN+rVV10's value. RPBE, without dispersion, has the same sign as r²SCAN+rVV10."}, {"quantity": "reaction energy before anything leaves", "definition": "The energy of the path's end less that of the reactants apart.", "eV": {"r²SCAN+rVV10": -1.12, "HSE06-D3(BJ)": -1.22, "rev-vdW-DF2": -1.01, "RPBE": 0.05}, "agreement": "The slab's 3 methods with dispersion agree on the sign, and span 0.21 eV, or 19% of r²SCAN+rVV10's value. RPBE, without dispersion, has the opposite sign to r²SCAN+rVV10."}, {"quantity": "desorption energy of what leaves", "definition": "The energy of the products apart less that of the path's end. It includes the surface's relaxation afterwards, and no barrier to it was searched for.", "eV": {"r²SCAN+rVV10": 0.55, "HSE06-D3(BJ)": 0.59, "rev-vdW-DF2": 0.51, "RPBE": -0.27}, "agreement": "The slab's 3 methods with dispersion agree on the sign, and span 0.08 eV, or 15% of r²SCAN+rVV10's value. RPBE, without dispersion, has the opposite sign to r²SCAN+rVV10."}], "rate_constants": {"about": "log₁₀ of rates in s⁻¹ over one saddle at one site, by harmonic transition-state theory. Each takes its method's energies, and r²SCAN+rVV10's quantum vibrations of the atoms that the zero-point terms cover, with those under 50 cm⁻¹ raised to that. The spread is that of the methods with dispersion. It isn't the whole error, since tunnelling, other paths, anharmonic motion and the other atoms' entropy are left out. None is given where a barrier is too low for the theory, or from a molecule that the method binds by under 3kT. They haven't been checked against measurements, and aren't rates of growth or etching.", "tables": [{"of": "From the adsorbed complex over the saddle. The molecule can desorb instead, so this doesn't rank gases by how readily they react.", "rates": [{"celsius": 100, "log10_per_second": {"r²SCAN+rVV10": 0.2, "HSE06-D3(BJ)": 0.7, "rev-vdW-DF2": 1.1, "RPBE": null}, "spread_in_decades": 0.9}, {"celsius": 200, "log10_per_second": {"r²SCAN+rVV10": 2.5, "HSE06-D3(BJ)": 2.9, "rev-vdW-DF2": 3.3, "RPBE": null}, "spread_in_decades": 0.8}, {"celsius": 300, "log10_per_second": {"r²SCAN+rVV10": 4.0, "HSE06-D3(BJ)": 4.4, "rev-vdW-DF2": 4.6, "RPBE": null}, "spread_in_decades": 0.6}, {"celsius": 400, "log10_per_second": {"r²SCAN+rVV10": 5.1, "HSE06-D3(BJ)": 5.4, "rev-vdW-DF2": 5.6, "RPBE": null}, "spread_in_decades": 0.5}]}, {"of": "Backwards from the path's end over the saddle. The molecule can desorb instead, so this doesn't rank gases by how readily they react.", "rates": [{"celsius": 100, "log10_per_second": {"r²SCAN+rVV10": -4.4, "HSE06-D3(BJ)": -4.3, "rev-vdW-DF2": -2.7, "RPBE": null}, "spread_in_decades": 1.7}, {"celsius": 200, "log10_per_second": {"r²SCAN+rVV10": -1.0, "HSE06-D3(BJ)": -0.9, "rev-vdW-DF2": 0.3, "RPBE": null}, "spread_in_decades": 1.3}, {"celsius": 300, "log10_per_second": {"r²SCAN+rVV10": 1.2, "HSE06-D3(BJ)": 1.3, "rev-vdW-DF2": 2.3, "RPBE": null}, "spread_in_decades": 1.1}, {"celsius": 400, "log10_per_second": {"r²SCAN+rVV10": 2.8, "HSE06-D3(BJ)": 2.8, "rev-vdW-DF2": 3.7, "RPBE": null}, "spread_in_decades": 0.9}]}]}, "notes": ["HSE06-D3(BJ)'s exact exchange is on VASP's coarser grid (PRECFOCK = Fast). "], "states": {"about": "All of these are r²SCAN+rVV10's, unless a key names another method. An atom's number is its place in the cell, and a bonded neighbour is any atom within about 1.3 times the sum of the covalent radii, which at a saddle can be a mere contact. Energies count from the surface before the step, with any arriving gas far away. An imaginary wavenumber is from DFT's curvature along a direction that the optimiser's model gave, so its size is roughly a lower limit. Stiff vibrations are the harmonic ones above 1300 cm⁻¹, of the atoms around the reacting bonds alone. A slab's gap and edges are those of the whole thin slab at its k-points, surface states and underside included, so they aren't the material's own. Where a molecule has no bound empty level, its LUMO is a state of its box. The dipole is the whole cell's, and is positive where its positive end is on top. Bader's charges are from VASP's smooth valence density, in basins that critic2 found, and in tests lay up to 0.23 e from those of our DFT code (about 6% of Si's, and 10% of H's). ", "in_order": [{"state": "the surface before the step", "is": "a minimum", "lengths_Å": {"O124–H144": 0.96, "H151–O124": 2.08, "O128–H151": 0.97}, "stiff_vibrations_per_cm": [3583, 3870], "bonded_neighbours_Å": {"O124": "H144 0.96, Al110 1.82, Al103 1.93", "O128": "H151 0.97, Al109 1.82, Al100 1.92", "H144": "O124 0.96", "H151": "O128 0.97"}, "bader_charges_e": {"O124": -1.47, "O128": -1.53, "H144": 0.63, "H151": 0.68}, "gap_eV": {"r²SCAN+rVV10": 4.97, "HSE06-D3(BJ)": 5.65}, "band_edges_from_the_vacuum_eV": {"r²SCAN+rVV10": {"highest_filled": -5.57, "lowest_empty": -0.6}, "HSE06-D3(BJ)": {"highest_filled": -6.32, "lowest_empty": -0.67}}, "dipole_e_Å": 0.85}, {"state": "the arriving gas", "is": "a molecule of SiC₄H₁₃N", "lengths_Å": {"Si155–N161": 1.72}, "bonded_neighbours_Å": {"Si155": "H158 1.48, H157 1.48, H156 1.50, N161 1.72", "N161": "C162 1.46, C160 1.46, Si155 1.72"}, "bader_charges_e": {"Si155": 2.73, "N161": -1.54}, "homo_lumo_gap_eV": {"r²SCAN+rVV10": 5.07, "HSE06-D3(BJ)": 5.46}}, {"state": "the adsorbed complex", "is": "a minimum off the path, the lowest that was found with the gas whole, which may lie at another site", "energy_eV": -0.72, "lengths_Å": {"Si155–N161": 1.73, "N161–H141": 2.03, "Si155–H135": 2.8}, "bonded_neighbours_Å": {"H135": "O114 0.96", "H141": "O121 0.97", "Si155": "H157 1.48, H158 1.49, H156 1.49, N161 1.73", "N161": "C160 1.47, C162 1.47, Si155 1.73"}, "bader_charges_e": {"H135": 0.61, "H141": 0.66, "Si155": 2.73, "N161": -1.54, "sum over the atoms from the gas": 0.03}, "gap_eV": {"r²SCAN+rVV10": 4.83, "HSE06-D3(BJ)": 5.35}, "dipole_e_Å": 0.88}, {"state": "the path's start", "is": "a minimum", "energy_eV": -0.18, "lengths_Å": {"H144–N161": 2.55, "Si155–O128": 1.88, "O124–H144": 0.96, "H151–O124": 2.11, "Si155–N161": 1.75, "O128–H151": 1.0}}, {"state": "the saddle", "is": "a saddle", "energy_eV": 0.22, "lengths_Å": {"H144–N161": 2.19, "Si155–O128": 1.79, "O124–H144": 0.98, "H151–O124": 1.22, "Si155–N161": 1.78, "O128–H151": 1.29}, "angles_deg": {"O124–H144–N161": 139, "Si155–N161–H144": 91, "N161–Si155–O128": 119, "H151–O128–Si155": 99}, "imaginary_wavenumber_per_cm": 913, "bonded_neighbours_Å": {"O124": "H144 0.98, H151 1.22, Al110 1.89, Al103 2.15", "O128": "Si155 1.79, Al109 1.91, Al100 2.10", "H144": "O124 0.98", "H151": "O124 1.22", "Si155": "H156 1.52, H157 1.55, H158 1.57, N161 1.78, O128 1.79", "N161": "C160 1.47, C162 1.47, Si155 1.78"}, "bader_charges_e": {"O124": -1.44, "O128": -1.58, "H144": 0.67, "H151": 0.65, "Si155": 2.88, "N161": -1.49}, "gap_eV": {"r²SCAN+rVV10": 4.45, "HSE06-D3(BJ)": 5.03}, "dipole_e_Å": 0.4}, {"state": "the path's end", "is": "a minimum", "energy_eV": -1.12, "lengths_Å": {"H144–N161": 1.02, "Si155–O128": 1.63, "O124–H144": 2.49, "H151–O124": 0.97, "Si155–N161": 3.75, "O128–H151": 2.27}, "bonded_neighbours_Å": {"O124": "H151 0.97, Al110 1.82, Al103 1.90", "O128": "Si155 1.63, Al109 1.84, Al100 2.00", "H144": "N161 1.02", "H151": "O124 0.97", "Si155": "H157 1.48, H158 1.49, H156 1.49, O128 1.63", "N161": "H144 1.02, C160 1.46, C162 1.46"}, "bader_charges_e": {"O124": -1.51, "O128": -1.65, "H144": 0.48, "H151": 0.67, "Si155": 2.78, "N161": -1.2}, "gap_eV": {"r²SCAN+rVV10": 4.09, "HSE06-D3(BJ)": 4.72}, "dipole_e_Å": 0.56}, {"state": "the surface after the step", "is": "a minimum", "lengths_Å": {"Si155–O128": 1.62, "H151–O124": 0.97, "O128–H151": 2.28}, "stiff_vibrations_per_cm": [2167, 2187, 2199, 3656], "bonded_neighbours_Å": {"O124": "H151 0.97, Al110 1.81, Al103 1.90", "O128": "Si155 1.62, Al109 1.84, Al100 2.00", "H151": "O124 0.97", "Si155": "H158 1.49, H157 1.49, H156 1.49, O128 1.62"}, "bader_charges_e": {"O124": -1.52, "O128": -1.65, "H151": 0.67, "Si155": 2.78}, "gap_eV": {"r²SCAN+rVV10": 5.11, "HSE06-D3(BJ)": 5.85}, "band_edges_from_the_vacuum_eV": {"r²SCAN+rVV10": {"highest_filled": -5.81, "lowest_empty": -0.69}, "HSE06-D3(BJ)": {"highest_filled": -6.55, "lowest_empty": -0.7}}, "dipole_e_Å": 0.67}, {"state": "the leaving gas", "is": "a molecule of C₄H₁₁N", "lengths_Å": {"H144–N161": 1.02}, "bonded_neighbours_Å": {"H144": "N161 1.02", "N161": "H144 1.02, C162 1.46, C160 1.46"}, "bader_charges_e": {"H144": 0.38, "N161": -1.13}, "homo_lumo_gap_eV": {"r²SCAN+rVV10": 5.13, "HSE06-D3(BJ)": 5.58}}]}, "structures": {"about": "Positions in Å of the reacting groups and the atoms that hold them, with the vacuum along +z. The slab is periodic in its plane, so two bonded atoms may be printed a cell apart. The minima and saddles are r²SCAN+rVV10's.", "the path's start": "Al100 1.74 5.21 11.32; Al103 5.40 8.29 11.40; Al109 3.59 3.09 11.70; Al110 2.68 7.79 11.73; O124 4.22 7.32 12.55; O128 3.31 4.66 12.77; H144 4.34 7.38 13.50; H151 4.12 5.21 12.58; Si155 3.27 4.67 14.65; H156 2.75 3.34 15.15; H157 4.73 4.21 14.62; H158 1.83 5.24 14.54; C159 5.83 7.37 15.86; C160 4.97 6.20 16.32; N161 3.70 6.08 15.60; C162 2.70 7.04 16.07; C163 1.91 6.56 17.28; H164 6.74 7.45 16.48; H165 5.30 8.32 15.95; H166 6.14 7.25 14.82; H167 5.53 5.27 16.18; H168 4.78 6.28 17.40; H169 2.01 7.29 15.26; H170 3.21 7.99 16.32; H171 2.56 6.31 18.11; H172 1.20 7.32 17.62; H173 1.34 5.66 17.01", "the saddle": "Al100 1.73 5.20 11.35; Al103 5.42 8.28 11.33; Al109 3.60 3.17 11.72; Al110 2.63 7.79 11.70; O124 4.14 7.09 12.59; O128 3.28 4.78 12.72; H144 4.22 7.22 13.55; H151 3.89 5.90 12.55; Si155 3.25 4.72 14.50; H156 2.75 3.40 15.04; H157 4.73 4.25 14.54; H158 1.78 5.28 14.51; C159 5.82 7.48 15.82; C160 4.97 6.26 16.17; N161 3.72 6.18 15.41; C162 2.69 7.07 15.98; C163 1.95 6.47 17.17; H164 6.71 7.53 16.46; H165 5.26 8.41 15.97; H166 6.16 7.44 14.78; H167 5.55 5.35 15.97; H168 4.76 6.25 17.25; H169 1.97 7.34 15.20; H170 3.17 8.01 16.27; H171 2.64 6.18 17.96; H172 1.24 7.19 17.59; H173 1.40 5.58 16.85", "the path's end": "Al100 1.77 5.19 11.40; Al103 5.39 8.30 11.39; Al109 3.58 3.11 11.71; Al110 2.71 7.79 11.72; O124 4.25 7.37 12.59; O128 3.17 4.60 12.71; H144 6.01 7.27 14.34; H151 4.50 6.43 12.61; Si155 3.20 4.61 14.33; H156 2.13 3.75 14.92; H157 4.49 4.10 14.87; H158 2.97 5.98 14.85; C159 7.97 8.34 15.94; C160 7.18 7.03 15.98; N161 5.87 7.05 15.33; C162 4.91 8.00 15.88; C163 4.42 7.59 17.26; H164 8.95 8.22 16.40; H165 7.46 9.14 16.49; H166 8.11 8.67 14.91; H167 7.77 6.24 15.50; H168 7.05 6.71 17.02; H169 4.07 8.01 15.17; H170 5.29 9.03 15.92; H171 5.21 7.64 18.00; H172 3.61 8.26 17.59; H173 4.04 6.57 17.24"}, "notes_on_the_results": {"doubts": ["The path's start lies 0.54 eV above the adsorbed complex. No path up to it was converged, so a higher saddle may lie there. Or a much easier way may start from that complex."]}, "run_times": ["search for the step's paths with the learned potential PET-MAD and D3(BJ), 2 runs (173 atoms): 7,404 to 8,641 s each on 16 vCPUs (AMD EPYC).", "first guesses at the step's saddles with the learned potential PET-MAD and D3(BJ), 2 runs (173 atoms): 422 to 676 s each on 16 vCPUs (AMD EPYC, Intel Xeon).", "searches for saddles and their ends with a learned potential, and not DFT, 6 runs (173 atoms): 22 to 266 s each on one shared H100.", "turning groups about their bonds, with no energies, 2 runs: 3 to 4 s each on 4 vCPUs (Intel Xeon).", "relaxations with a learned potential, and not DFT, 3 runs (157 to 173 atoms): 29 to 56 s each on one shared H100.", "checks of the proposed structures with the learned potential PET-MAD and D3(BJ), 3 runs (173 atoms): 57 to 656 s each on 8 vCPUs (AMD EPYC, Intel Xeon).", "r²SCAN+rVV10 relaxation in VASP, with the learned potential PET-MAD choosing the steps, 14 runs (154 to 173 atoms): 443 to 1,115 s each on 32 vCPUs (AMD EPYC, Intel Xeon).", "r²SCAN+rVV10 single point in VASP, after a rough start in RPBE, 17 runs (154 to 173 atoms): 280 to 683 s each on 32 vCPUs (AMD EPYC, Intel Xeon).", "r²SCAN+rVV10 relaxation of a molecule in VASP, with the learned potential PET-MAD choosing the steps, 4 runs (16 to 19 atoms): 152 to 341 s each on 8 vCPUs (AMD EPYC, Intel Xeon).", "r²SCAN+rVV10 single point of a molecule in VASP, after a rough start in RPBE, 4 runs (16 to 19 atoms): 119 to 307 s each on 8 vCPUs (AMD EPYC, Intel Xeon).", "r²SCAN+rVV10 search for saddles and their ends in VASP, with the learned potential PET-MAD choosing the steps, 2 runs (173 atoms): 9,643 to 86,581 s each on 32 vCPUs (AMD EPYC).", "search for the lowest product with the learned potential PET-MAD and D3(BJ) (173 atoms): 385 s on 16 vCPUs (Intel Xeon).", "relaxations with the learned potential PET-MAD and D3(BJ) (157 atoms): 107 s on 16 vCPUs (Intel Xeon).", "rev-vdW-DF2 single point of a molecule in VASP, after a rough start in RPBE, 3 runs (16 to 19 atoms): 66 to 104 s each on 8 vCPUs (AMD EPYC).", "RPBE single point of a molecule in VASP, after a rough start in RPBE, 3 runs (16 to 19 atoms): 38 to 60 s each on 8 vCPUs (AMD EPYC).", "HSE06-D3(BJ) single point of a molecule in VASP, after a rough start in RPBE, 3 runs (16 to 19 atoms): 59 to 79 s each on 8 vCPUs (AMD EPYC).", "rev-vdW-DF2 single point in VASP, after a rough start in RPBE, 8 runs (154 to 173 atoms): 212 to 622 s each on 16 vCPUs (AMD EPYC, Intel Xeon).", "RPBE single point in VASP, after a rough start in RPBE, 8 runs (154 to 173 atoms): 199 to 295 s each on 16 vCPUs (AMD EPYC, Intel Xeon).", "HSE06-D3(BJ) single point in VASP, after a rough start in RPBE, 8 runs (154 to 173 atoms): 833 to 1,317 s each on 32 vCPUs (AMD EPYC, Intel Xeon).", "r²SCAN+rVV10 force constants by finite differences in VASP, 8 runs (154 to 173 atoms): 2,250 to 29,240 s each on 32 vCPUs (AMD EPYC, Intel Xeon).", "r²SCAN+rVV10 force constants by finite differences in VASP, 3 runs (16 to 19 atoms): 1,944 to 4,119 s each on 8 vCPUs (AMD EPYC)."]}